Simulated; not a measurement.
{"formula": "Sr2PtIn", "space_group": "Amm2", "property": "plasma frequency and Fermi velocity", "method": {"name": "r²SCAN", "program": "The DFT code and BoltzTraP2 26.3.1", "known_error": "In our tests on 28 metals, its plasma frequencies missed the measured ones by 13% in the median and were mostly too high, most of all in the magnets Fe and FeSn, at 1.7 and 2.6 times the measured."}, "notes": ["BoltzTraP2 interpolated the bands from 268 irreducible k-points. The sums over the Fermi surface are at 300 K, without spin–orbit coupling. The plasma frequency is Drude's, unscreened. All electrons are taken to have one mean free path λ, which isn't calculated. Correlations that make electrons heavier are left out."], "values": {"plasma_frequency_eV": 3.73, "rms_fermi_velocity_1e5_m_per_s": 5.09, "resistivity_times_mean_free_path_1e-16_ohm_m2": 19.8, "lowest_plasma_frequency_eV": 2.31, "highest_plasma_frequency_eV": 4.64, "resistivity_times_mean_free_path_along_best_axis_1e-16_ohm_m2": 13.8, "resistivity_times_mean_free_path_along_worst_axis_1e-16_ohm_m2": 47.8}, "structure": {"cell": {"a": 4.605, "b": 4.681, "c": 11.622}, "sites": [["Sr", "2a", 0, 0, 0], ["Sr", "2b", 0.5, 0, 0.2891], ["Pt", "2a", 0, 0, 0.7113], ["In", "2b", 0.5, 0, 0.5886]], "relaxed_in": "r²SCAN", "starting_structure": "a calculated one from the Alexandria database"}, "ground_state": {"method": "r²SCAN", "program": "dft", "energy_above_hull_meV_per_atom": 77, "magnetic_order": "none"}, "notes_on_the_results": {"notes": ["The plasma frequency is 4.64 eV along a, 3.87 along b and 2.31 along c, with a root mean square of 3.73. On their own k-mesh, these sums have 0.64 states per eV and atom at the Fermi level.", "The resistivity times λ is 13.8 × 10⁻¹⁶ Ω m² along a, 17.3 along b and 47.8 along c, with a harmonic mean of 19.8."]}, "run_times": {"this_property": ["r²SCAN single point with band energies, 3 runs (4 atoms, 420 k-points): from 17 s (bands at 112 k-points) to 29 s (bands at 320 k-points) on 4 vCPUs (AMD EPYC), summing to 68 s.", "BoltzTraP2, band interpolation and Boltzmann transport, 2 runs (4 atoms, 3 bands): 4 s (112 irreducible k-points) and 4 s (268 irreducible k-points) on 4 vCPUs (Intel Xeon).", "Together these used 5.1 vCPU-minutes."]}}